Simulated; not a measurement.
{"formula": "AgTeSeO6", "space_group": "C2/c", "property": "plasma frequency and Fermi velocity", "method": {"name": "r²SCAN", "program": "The DFT code and BoltzTraP2 26.3.1", "known_error": "In our tests on 28 metals, its plasma frequencies missed the measured ones by 13% in the median and were mostly too high, most of all in the magnets Fe and FeSn, at 1.7 and 2.6 times the measured."}, "notes": ["BoltzTraP2 interpolated the bands from 345 irreducible k-points. The sums over the Fermi surface are at 300 K, without spin–orbit coupling. The plasma frequency is Drude's, unscreened. All electrons are taken to have one mean free path λ, which isn't calculated. Correlations that make electrons heavier are left out.", "These are the figures of the magnetic order that is given, and can change much with that order.", "The remaining notes are on the crystal's structure and ground state.", "Without a U, r²SCAN can turn an insulating oxide or halide with moments into a metal.", "r²SCAN can give a metal moments that are too large, or that the real one lacks, and can choose the wrong order."], "values": {"plasma_frequency_eV": 0.62, "rms_fermi_velocity_1e5_m_per_s": 1.31, "resistivity_times_mean_free_path_1e-16_ohm_m2": 180, "lowest_plasma_frequency_eV": 0.39, "highest_plasma_frequency_eV": 0.75, "resistivity_times_mean_free_path_along_best_axis_1e-16_ohm_m2": 126, "resistivity_times_mean_free_path_along_worst_axis_1e-16_ohm_m2": 393}, "structure": {"cell": {"a": 5.296, "b": 8.846, "c": 10.31, "beta": 95.97}, "sites": [["Ag", "4a", 0, 0, 0], ["Te", "4e", 0, 0.334, 0.25], ["Se", "4e", 0, 0.6648, 0.25], ["O", "8f", 0.1025, 0.4898, 0.6483], ["O", "8f", 0.1677, 0.1894, 0.1446], ["O", "8f", 0.1846, 0.1773, 0.64]], "relaxed_in": "r²SCAN", "starting_structure": "a calculated one from the Alexandria database"}, "ground_state": {"method": "r²SCAN", "program": "dft", "energy_above_hull_meV_per_atom": 164, "magnetic_order": "antiferromagnetic"}, "notes_on_the_results": {"notes": ["The plasma frequency is 0.75 eV at 9° from [101], 0.65 along b and 0.39 at 27° from [10−1], with a root mean square of 0.62. On their own k-mesh, these sums have 0.11 states per eV and atom at the Fermi level.", "The resistivity times λ is 126 × 10⁻¹⁶ Ω m² at 8° from [101], 163 along b and 393 at 28° from [10−1], with a harmonic mean of 180.", "The remaining notes are on the crystal's structure and ground state.", "The crystal's relaxation began in space group P-31c with 18 atoms in the primitive cell, and didn't keep that symmetry.", "Each spin is spread over several atoms or lies between them. The spin density's absolute value adds up to 0.66 μB per formula unit, and the moments within atomic spheres, without their signs, to 0.51. The state that counts as parallel spins has a net moment of 0.56 μB per formula unit.", "The ground state's Fermi level lies about 0.4 eV below a gap of about 1.8 eV, with 4 holes between them for every 36 atoms."]}, "run_times": {"this_property": ["r²SCAN single point with band energies, 6 runs (36 atoms, 250 k-points, spin-polarised): from 2.6 min (bands at 55 k-points) to 11 min (bands at 320 k-points) on 16 vCPUs (Intel Xeon), summing to 41 min.", "BoltzTraP2, band interpolation and Boltzmann transport, 3 runs (36 atoms, 12 bands): from 3 s (138 irreducible k-points) to 4 s (345 irreducible k-points) on 16 vCPUs, summing to 11 s.", "Together these used 11 vCPU-hours."]}}